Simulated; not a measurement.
{"formula": "SrMg2As2", "space_group": "P-3m1", "property": "point defect", "of": {"defect": "As vacancy"}, "method": {"name": "r²SCAN+rVV10 supercell at one k-point, searched from several starting structures in PBEsol, corrected for its size, and set against HSE06's band edges", "program": "VASP 6.6.1, with our DFT code for the band edges and the permittivity, and pydefect 0.10.1 for the correction", "known_error": "Seven anion vacancies' levels were 0.6 eV from measured ones on average; formation energies were 0.5 eV off for Schottky and Frenkel pairs, nearly all in halides, and a like calculation of neutral oxygen vacancies was 0.8 eV off."}, "notes": ["Charges from +3 to +1 were calculated, in a supercell of 50 atoms whose images lie 10.6 Å apart. There, at one mean-value k-point, away from Γ, VASP relaxed six defect structures with PBEsol, and then, with r²SCAN+rVV10, the best at each charge that the defect held. A relaxation stops, often at its first step in the second functional, once it is predicted to gain under 4 meV more in the first or 8 meV in the second, and that gain is counted. One that runs out of steps may have up to 50 meV left. The size correction (after Kumagai and Oba) uses a static permittivity of 12.4 to 14.2 by axis.", "The remaining notes are on the crystal's structure and ground state.", "The gap in r²SCAN+rVV10 is typically 20 to 30% too narrow, by our tests."], "caution": "Some of these results are doubtful; see the notes after them.", "structure": {"cell": {"a": 4.401, "c": 7.385}, "sites": [["Sr", "1a", 0, 0, 0], ["Mg", "2d", "1/3", "2/3", 0.3715], ["As", "2d", "1/3", "2/3", 0.738]], "relaxed_in": "r²SCAN+rVV10", "starting_structure": "a calculated one from the Materials Project"}, "values": {"host_band_gap_eV": 1.95, "stable_charges": [2, 1, 0], "further_charges_may_be_stable": true, "transition_levels": [{"charges": "+2/+1", "above_valence_band_eV": 0.31, "below_conduction_band_eV": 1.64}, {"charges": "+1/0", "above_valence_band_eV": 1.92, "below_conduction_band_eV": 0.03, "kind": "shallow donor"}], "formation_energy_with_fermi_level_at_valence_band_top_eV": {"+3": 0.1, "+2": -0.15, "+1": 0.16, "0": 2.08}, "formation_energy_with_fermi_level_in_mid_gap_eV": 1.14, "growth_for_these_energies": {"favours_the_defect": "most", "chemical_potentials_from_elements_at_0_K_eV": {"As": -2.6}, "in_equilibrium_with": ["elemental Mg", "solid Sr₂MgAs₂ from OQMD"]}, "opposite_growth": {"chemical_potentials_from_elements_at_0_K_eV": {"As": -0.02}, "in_equilibrium_with": ["solid MgAs₄ from the Materials Project", "solid SrAs₃ from the Materials Project"], "adds_to_formation_energy_eV": 2.58}, "unpaired_electrons": {"+2": 1, "+1": 0}, "capture_of_a_carrier": {"charge_before": 2, "captures": "electron", "zero_phonon_line_eV": 1.64, "relaxation_energy_eV": 0.38, "mean_phonon_energy_meV": 24, "huang_rhys_factor": 15.8, "classical_barrier_to_nonradiative_capture_eV": 1.04, "emission_peak_if_radiative_eV": 1.26, "emission_width_at_300_K_eV": 0.34}}, "ground_state": {"method": "r²SCAN+rVV10", "program": "our DFT code", "energy_above_hull_meV_per_atom": 0, "magnetic_order": "none"}, "notes_on_the_results": {"notes": ["Aligned by the mean electrostatic potential, HSE06's valence-band top lies 0.21 eV below r²SCAN+rVV10's, and its conduction-band bottom 0.06 eV above r²SCAN+rVV10's, whose gap is 1.68 eV with the supercell's settings. Unless it is said below, a deep level stays put while those edges move, so its depth changes by that edge's shift.", "The level (+1/0) is shallow: no supercell had that charge, and a hydrogen-like model with a calculated band mass of 0.38 free-electron masses binds it by roughly 0.03 eV.", "At a charge of +2, with one unpaired electron, its 4 nearest Mg (at first 2.67 to 2.71 Å away) move about 0.2 Å outwards, and its 3 nearest Sr (at first 3.19 Å away) move about 0.15 Å outwards. At a charge of +1, its 4 nearest Mg (at first 2.67 to 2.71 Å away) move by under 0.05 Å on average, and its 3 nearest Sr (at first 3.19 Å away) move about 0.1 Å outwards.", "At a charge of +2 the defect can capture an electron from the conduction-band bottom, which frees 1.64 eV. The atoms then move, by 2.4 amu^½ Å in mass-weighted distance, and give 0.38 eV to phonons, so the emission peaks at 1.26 eV. Of that relaxation, 0.11 eV is the correction for the cell's size, mostly for the ions' polarisation beyond it. The motion and its forces are only those within the cell. By the forces that set off that motion, the phonons' mean energy is 24 meV, and so the Huang–Rhys factor is 16. That makes the band 0.23 eV wide at half its height in the cold, and 0.34 eV at 300 K. The two states' parabolas cross 1.0 eV up, which is the classical barrier to capture without light. Any error in HSE06's gap passes into these energies. Stiff modes rule the phonons' mean energy, so the Huang–Rhys factor is a lower bound. In our tests in GaN, this method's emission peaks were 0.15 to 0.9 eV too low.", "No run was made at a charge of 0, so a deeper state there isn't ruled out. No run was made at a negative charge, since the search stops where PBEsol shows no level of the defect's own for more electrons, so such a state isn't ruled out. No search was made for a distortion that traps its electron on the host's atoms, and one so light is taken to stay free.", "With the Fermi level less than 0.07 eV above the valence-band top its energy is below zero, so it would form until it had pushed the Fermi level back."]}, "run_times": {"this_property": ["Our DFT code, r²SCAN single point, 2 runs (5 atoms): 6 s (75 k-points) and 7 s (375 k-points) on 4 vCPUs (AMD EPYC).", "Our DFT code, r²SCAN single point with band energies, 2 runs (5 atoms, 75 k-points): 7 s (bands at 25 k-points) and 9 s (bands at 69 k-points) on 4 vCPUs (AMD EPYC).", "Our DFT code, HSE06 single point with band energies (5 atoms, 75 k-points, bands at 4 k-points): 20 s on 16 vCPUs (AMD EPYC).", "Our DFT code, r²SCAN single point with band energies (5 atoms, 196 k-points, bands at 4 k-points): 6 s on 4 vCPUs (AMD EPYC).", "Our DFT code, r²SCAN DFPT Γ-point phonons, permittivity and Born charges with their ground state (5 atoms, 144 k-points, 320-point k-mesh for the density and further k-points of its own for the field's response): 20 s on 16 vCPUs (AMD EPYC).", "pydefect, finite-size charge corrections, 11 runs: 2 to 3 s each on 4 vCPUs, summing to 28 s.", "Its runs, timed or not, include those on the perfect crystal, and any on an element, but not those behind its hull of competing phases."]}}